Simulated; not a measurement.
{"what": "the O 1s and Si 2p XPS lines at a defect", "defect": "a dangling bond on O, backed by one Si", "place": "5.4 Å into the amorphous SiO₂ from interface 1, Si(001) under SiO₂", "stack": "SiO₂ on Si(001) (model 3)", "series": ["XPS lines: the dangling bonds of one stack, in a stack of SiO₂ on Si(001) (model 3)", "XPS lines: the dangling bond left at site 115 in a stack of SiO₂ on Si(001) (model 3), and in stacks of the same bonding, by the channel's share of Ge", "XPS lines: the dangling bond left at site 115 in a stack of SiO₂ on Si(001) (model 3), and in stacks of the same bonding, by the stack's biaxial strain"], "model": "The clean cell has 208 atoms and is 10.9 × 10.9 Å in the plane. It repeats 18 Å of Si and 12 Å of amorphous SiO₂, with no vacuum. In the plane the Si has r²SCAN's lattice constant (a = 5.444 Å). The film is one small, fully bonded network of about 2.2 g/cm³, which stands in for the glass. The channel's atoms with one, two and three bonds to O number 2, 5 and 2 at interface 1, and 2, 5 and 0 at interface 2. The cell is one of 48 networks that were annealed by switching bonds under a model of springs, with six H atoms on chosen sorts of site. The learned potential PET-MAD relaxed the lowest, and r²SCAN chose among eight for a low energy, a clean gap, a small field in the channel and a usual density. The cell was aged until 47 anneals and pushes with PET-MAD proposed nothing that r²SCAN put 0.01 eV lower. r²SCAN then relaxed its atoms and its period. A real interface has many local structures, and this is only one. The disorder of so small a cell leaves a built-in field of about 0.5 V/nm in the film, in HSE06, which shifts its levels with depth.", "method": "XPS binding energies by ΔSCF in VASP 6.6.1, with plane waves to 420 eV and PAW potentials, in the screened hybrid HSE06, the meta-GGA r²SCAN and the GGA PBEsol, each self-consistent. A binding energy is the total energy with one core electron taken from one atom, less the ground state's, with the atoms held. The valence electrons relax about the hole. The hole is spherical and has no spin, and the other core electrons are frozen, so there are no multiplets, spin–orbit splittings, satellites or widths. The structures were relaxed beforehand in our DFT code's HSE06. The runs have the one k-point (¼, ¼, ¼). The electron leaves the cell, and the hole's periodic images are removed by this study's own solution of Komsa and Pasquarello's model, with the layers' calculated optical permittivities. That leaves a lone hole at its nearest interface, with the thick layer on each side going on for ever, and with any layer of under 8.5 Å between them as it is. No layer has free carriers. The defect has the lowest form that a search found near its site, from starts that were built by rule or proposed by learned potentials. It's named as it was built, and its bonds show what it became. Only a few of the added and near atoms have a hole. Most near ones were picked for a bond to an added atom or for the largest change of their potential in our DFT code, so they aren't typical. Each charge has the spin that a search for lower electronic states found in our DFT code, and keeps it with the hole. Of the charges that stayed at the defect, those given are up to three that HSE06 has lowest as the Fermi level crosses the gap of Si, with the one at its top, and the neutral one of a bare O vacancy. None under −4 was tried, and those over +4 only for some impurities and added protons. The defect's own images are removed by that model too, with static permittivities, and its cell is lined up with the clean stack at the far atoms. The PAW files are H, O and Si_GW. VASP's warning from BRMIX comes once, as a charged cell's run starts from neutral atoms' densities, and is harmless there. Where mixing didn't settle, a run went on by direct minimisation, and any error from FEXCP is that first try's.", "known_errors": "Against measurements, this study's HSE06 values (r²SCAN's at metals) were off on average by 0.32 eV (28.4%) in 55 shifts of atoms at interfaces or defects (with the right sign in 50 of the 51 of 0.3 eV or more), 0.33 eV (12.1%) in 16 shifts between layers (with the right sign in 16 of the 16 of 0.3 eV or more) and 0.42 eV (42% of a typical shift of 1 eV) in 38 lines counted from another element's or from a metal's Fermi level. Our marks are 25% with nine right signs in ten for each of the first two groups, and 0.5 eV for the third. By those, the first misses. Without GeO₂'s values, whose miss led us to change Ge's PAW file, the first group was 0.29 eV (26.6%) off, and the first misses. 49 more measured values have no calculated one. A measured peak's assignment to a bonding is itself often inferred, and some were measured on another shell, as Ga's and Ge's 3d. Of the shifts in the first two groups, O's 12 were 0.50 eV (32.1%) off; Si's 36 were 0.20 eV (10.8%) off. As a test of the frozen core, HSE06's shifts between gas molecules were set against all-electron ΔSCF in PySCF: O 1s was, on average over 15 shifts, 0.02 eV (1%) off; Si 2p was, on average over 5 shifts, 0.26 eV (12%) too large. In r²SCAN, a cell of twice the area moved six shifts in three clean stacks by up to 0.04 eV (4% of a shift of 1 eV), and a 4 × 4 mesh of k-points by up to 0.01. A shift between two layers includes this model's interface dipole. Its error can only be judged from the band offsets, which have the functional's own error too. In our DFT code's HSE06 its barrier for holes from Si into amorphous SiO₂, as a mean over its interfaces, is 0.69 eV (15%) under the median of 4 laboratories' measurements. Over this study's defects the size checks average 0.02, 0.03 and 0.07 eV at charges 0, ±1 and ±2 (about 9, 3 and 6% of the initial-state changes), though far-reaching forms have none. At ±3 and ±4, where few have one, the correction for the defect's images averages 0.4 eV (25%). No higher charge has one, so those are the least sure. ", "conventions": "A shift is positive where the binding energy is higher, and counts from a layer's mean line in the clean stack: O 1s from that of the amorphous SiO₂ and Si 2p from that of the Si. A mean line is that of the layer's regular inner atoms, with their mean initial state and the mean screening of up to three of them. A shift's initial-state part is that of the core's Kohn–Sham level in the ground state, and its final-state part is the rest, which comes from how the hole is screened. Each binding energy is calculated as a difference from the same line in a gas, and put on an absolute scale by the measured O 1s at 539.9 eV in H₂O (as given in Huang, J. Chem. Theory Comput., 20, 7990, 2024) and Si 2p at 107.3 eV in SiH₄ (as given in Ozaki, arXiv:1607.05544, 2016). A shift uses no measured value. The valence edge of Si is its bulk's, at the layer's middle in the clean stack, in each functional's own bands, and a crystal's includes spin–orbit coupling. Its distance from this cell's last filled level is our DFT code's, with r²SCAN's for PBEsol. A measurement from the Fermi level is higher by that level's height over the edge. An IAO charge is an atom's charge in our DFT code's intrinsic atomic orbitals, in HSE06, without the hole. Atoms keep their numbers in the clean stack. A depth counts from the plane that divides two layers, which an interface's own atoms can lie on either side of. Both interfaces are Si(001) under SiO₂. Added atoms follow the last. A change is an atom's binding energy with the defect, less its own in the clean stack. Places in Å count from the defect's centre, with z across the layers. A size check is what a cell of twice the area, relaxed again, would add to a line's initial-state part, going by the potential at that atom in our DFT code's HSE06. The values don't include it.", "mean_lines_of_the_clean_stack": [{"line": "Si 2p", "layer": "Si", "inner_atoms": 72, "of_which_a_hole_counts_in_the_mean": 1, "shift_eV": "the zero", "Si 2p binding energy from the valence edge of Si, eV": {"HSE06": 99.15, "r²SCAN": 99.28, "PBEsol": 99.6}, "standard_deviation_of_their_initial_state_shifts_in_PBEsol_eV": 0.08, "slope_of_the_layer's_initial_state_shifts_along_z_in_PBEsol_eV_per_nm": -0.02, "part of the line that is screening by the other layers, in the continuum model, eV": 0.02}, {"line": "Si 2p", "layer": "amorphous SiO₂", "inner_atoms": 17, "of_which_a_hole_counts_in_the_mean": 3, "shift_eV": {"HSE06": 4.18, "r²SCAN": 4.29, "PBEsol": 3.9}, "Si 2p binding energy from the valence edge of Si, eV": {"HSE06": 103.33, "r²SCAN": 103.57, "PBEsol": 103.5}, "standard_deviation_of_their_initial_state_shifts_in_PBEsol_eV": 0.23, "slope_of_the_layer's_initial_state_shifts_along_z_in_PBEsol_eV_per_nm": 0.71, "part of the line that is screening by the other layers, in the continuum model, eV": -0.23}, {"line": "O 1s", "layer": "amorphous SiO₂", "inner_atoms": 27, "of_which_a_hole_counts_in_the_mean": 3, "shift_eV": "the zero", "O 1s binding energy from the valence edge of Si, eV": {"HSE06": 532.31, "r²SCAN": 532.62, "PBEsol": 532.79}, "standard_deviation_of_their_initial_state_shifts_in_PBEsol_eV": 0.16, "slope_of_the_layer's_initial_state_shifts_along_z_in_PBEsol_eV_per_nm": 0.71, "part of the line that is screening by the other layers, in the continuum model, eV": -0.23}], "the_same_atoms_in_the_clean_stack": [{"atom": "O114", "place": "5.3 Å into the amorphous SiO₂ from interface 1", "bonds_angstrom": {"H115": 0.96, "Si124": 1.61}, "bond_angles_degrees": [121], "iao_charge": -0.86, "O 1s shift, eV": {"HSE06": -0.19, "r²SCAN": -0.19, "PBEsol": -0.25}, "parts_of_PBEsol's_shift_eV": {"initial_state": -0.6, "final_state": 0.35}}, {"atom": "Si124", "place": "3.8 Å into the amorphous SiO₂ from interface 1", "bonds_angstrom": {"O177": 1.607, "O114": 1.61, "O157": 1.619, "O166": 1.637}, "iao_charge": 1.84, "Si 2p shift, eV": {"HSE06": 3.75, "r²SCAN": 3.86, "PBEsol": 3.48}, "parts_of_PBEsol's_shift_eV": {"initial_state": 1.06, "final_state": 2.42}}], "with_the_defect": [{"charge": "−1", "net_spin_moment_mu_B": 0, "Fermi levels at which our DFT code's HSE06 has it lowest of the charges that stayed at the defect, in eV over the valence edge of Si where that layer comes nearest, in a gap of 1.13 eV": [0.0, 1.13], "place": "5.5 Å into the amorphous SiO₂ from interface 1", "atoms_with_a_hole": [{"atom": "O114", "which": "0.0 Å from the defect's centre", "place": "5.5 Å into the amorphous SiO₂ from interface 1", "bonds_angstrom": {"Si124": 1.532}, "iao_charge": -1.06, "O 1s shift, eV": {"HSE06": -5.43, "r²SCAN": -5.37, "PBEsol": -5.19}, "parts_of_PBEsol's_shift_eV": {"initial_state": -4.64, "final_state": -0.55}, "change_eV": {"HSE06": -5.24, "r²SCAN": -5.18, "PBEsol": -4.94}, "parts_of_PBEsol's_change_eV": {"initial_state": -4.04, "final_state": -0.9}, "size_check_eV": -0.04}, {"atom": "Si124", "which": "1.5 Å from the defect's centre", "place": "4.0 Å into the amorphous SiO₂ from interface 1", "bonds_angstrom": {"O114": 1.532, "O177": 1.66, "O157": 1.674, "O166": 1.689}, "iao_charge": 1.72, "Si 2p shift, eV": {"HSE06": 1.03, "r²SCAN": 1.16, "PBEsol": 0.89}, "parts_of_PBEsol's_shift_eV": {"initial_state": -1.43, "final_state": 2.32}, "change_eV": {"HSE06": -2.72, "r²SCAN": -2.69, "PBEsol": -2.59}, "parts_of_PBEsol's_change_eV": {"initial_state": -2.5, "final_state": -0.09}, "size_check_eV": -0.02}], "near_atoms_angstrom": {"O114": [0.0, 0.0, 0.0], "Si124": [0.11, 0.44, -1.46], "O177": [-1.0, -0.23, -2.51], "O157": [1.56, 0.11, -2.23], "O166": [-0.07, 2.08, -1.79], "O148": [1.07, 1.62, 2.24], "O162": [-0.89, -0.14, 2.97], "O168": [1.87, 2.47, -0.11], "Si126": [0.66, 3.18, -0.9], "Si142": [0.39, 0.75, 3.37], "Si119": [2.26, 2.31, 1.42], "O158": [3.59, -0.37, -0.49], "Si127": [3.01, -0.5, -2.0], "Si138": [-1.63, -1.57, -3.05], "O147": [-0.29, 3.86, 0.22], "O192": [-0.97, -2.97, -2.51], "O180": [3.62, 1.44, 1.46]}, "PBEsol's initial-state changes of the near atoms' lines, with no hole, eV": {"O114 1s": -4.04, "Si124 2p": -2.5, "O177 1s": -1.36, "O157 1s": -1.44, "O166 1s": -1.51, "O148 1s": -1.26, "O162 1s": -0.86, "O168 1s": -1.04, "Si126 2p": -1.03, "Si142 2p": -0.83, "Si119 2p": -0.98, "O158 1s": -0.76, "Si127 2p": -0.91, "Si138 2p": -0.84, "O147 1s": -0.77, "O192 1s": -0.67, "O180 1s": -0.76}}], "agreement_of_the_functionals_on_the_changes": {"margin": 0.1, "all methods": {"on_each_atom's_sign": {"agree": 2, "disagree": 0}, "on_each_pair's_order": {"agree": 1, "disagree": 0}}, "r²SCAN against HSE06": {"on_each_atom's_sign": {"agree": 2, "disagree": 0}, "on_each_pair's_order": {"agree": 1, "disagree": 0}, "mean_difference": 0.045, "mean_absolute_difference_as_percent_of_the_mean_size": 1.1, "mean_absolute_difference_in_changes_between_atoms_as_percent_of_their_mean_size": 1.2}, "PBEsol against HSE06": {"on_each_atom's_sign": {"agree": 2, "disagree": 0}, "on_each_pair's_order": {"agree": 1, "disagree": 0}, "mean_difference": 0.215, "mean_absolute_difference_as_percent_of_the_mean_size": 5.4, "mean_absolute_difference_in_changes_between_atoms_as_percent_of_their_mean_size": 6.7}}, "median minutes for one hole on 32 CPUs, with each functional starting from the last one's orbitals": {"PBEsol": 2.4, "r²SCAN": 3.3, "HSE06": 11.3}, "run_times": ["single points of the ground state in VASP, in PBEsol, then r²SCAN, then HSE06, 2 runs (207 to 208 atoms): 1,495 to 1,672 s each on 32 vCPUs (AMD EPYC).", "single points with a core hole in VASP, in PBEsol, then r²SCAN, then HSE06, 11 runs (207 to 208 atoms): 867 to 1,185 s each on 32 vCPUs (AMD EPYC, Intel Xeon)."]}